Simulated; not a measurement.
{"formula": "Zn3V2O8", "space_group": "Cmce", "property": "vacancy", "of": {"defect": "V vacancy", "charge": 0}, "method": {"name": "r²SCAN supercell, relaxed in a fixed cell", "program": "dft", "known_error": "In 25 pure metals the vacancy's energy was 0.3 eV from the measured one on average and up to 1.1 eV off, and five vacancies other than O's in compounds with a gap were 0.2 to 1.1 eV too low; no alloy or metallic compound was checked, and of magnetic compounds only two oxides, whose O vacancies were 0.3 and 0.9 eV too high."}, "notes": ["It is in a supercell of 78 atoms that repeats every 10.2 Å.", "In the compound the chemical potential of V is at most its element's, and wherever it is lower, the vacancy costs less by as much.", "Only the neutral defect was calculated, though in a crystal with a gap a charged one may cost less.", "The remaining notes are on the crystal's structure and ground state.", "In our tests on thirteen oxides of pentavalent V, the gap in r²SCAN was from 13% narrower than the measured one to 30% wider, and more often wider."], "structure": {"cell": {"a": 6.052, "b": 11.54, "c": 8.243}, "sites": [["Zn", "4a", 0, 0, 0], ["Zn", "8e", 0.25, 0.1361, 0.25], ["V", "8f", 0, 0.1223, 0.6202], ["O", "8f", 0, 0.0006, 0.7547], ["O", "8f", 0, 0.2501, 0.2277], ["O", "16g", 0.2284, 0.1183, 0.5011]], "relaxed_in": "r²SCAN", "starting_structure": "a calculated one from the Materials Project"}, "values": {"formation_energy_with_its_atom_put_in_its_element_eV": 11.92, "the_same_with_no_atom_moved_eV": 16.42, "element_as": "bcc V (space group Im-3m)", "change_of_net_moment_muB": 1.0}, "ground_state": {"method": "r²SCAN", "program": "dft", "energy_above_hull_meV_per_atom": 0, "magnetic_order": "none"}, "notes_on_the_results": {"notes": ["Relaxing moves the nearest atoms: 4 O by between 0.91 Å inwards and 0.44 Å outwards. That counts only the distance from the site, and the whole move is up to 1.68 Å. The distances that shorten by 0.4 Å or more, to under 3.6 Å, are 1 O–O from 2.76 to 1.29 Å, 1 O–O from 2.78 to 1.42 Å, 1 O–Zn from 3.50 to 2.94 Å, 1 O–Zn from 4.54 to 2.97 Å, 2 O–Zn from 3.53 to 3.11 Å, 1 O–O from 2.78 to 2.25 Å and 2 more, which may include new bonds.", "The crystal's gap in r²SCAN is 3.06 eV, and the vacancy leaves 7.0 electrons in it, about 0.6 eV above the valence band (from 0.3 to 0.8 eV in this cell), and 1.0 empty states in it, about 2.2 eV above the valence band.", "A learned potential (PET-OMat) gave DFT its first guess. It also pushed the atoms around this vacancy to look for other minima, and the lowest that it reached in that way led DFT to the form that counts. Such a search can miss a still lower one. Six further starting structures for DFT had a new bond or two between the vacancy's anions. Those gave no clearly lower form. Also relaxed: the same site from a starting structure with bonded anions, 0.02 eV higher (its largest move is O's 1.69 Å, its shortest new contact is O–O at 1.29 Å and its highest filled level lies about 0.7 eV above the valence band); the same site from a starting structure with bonded anions, 0.65 eV higher (its largest move is Zn's 1.87 Å, its shortest new contact is O–O at 1.35 Å and its highest filled level lies about 0.6 eV above the valence band); the same site from the undistorted crystal, 1.07 eV higher (its largest move is Zn's 1.99 Å, its shortest new contact is O–O at 1.24 Å and its highest filled level lies about 0.4 eV above the valence band); the same site from a starting structure with bonded anions, 1.95 eV higher; the same site from a starting structure with bonded anions, 2.00 eV higher; the same site from a starting structure with bonded anions, 2.34 eV higher."]}, "run_times": {"this_property": ["The learned potential PET-OMat, relaxations of a supercell with a vacancy (77 atoms, 1 defect position): 92 s on 16 vCPUs (Intel Xeon).", "r²SCAN relaxation in a fixed cell, 17 runs (9 k-points): from 53 s (78 atoms, 6 steps) to 3.0 min (77 atoms, 25 steps) on 16 vCPUs (AMD EPYC), summing to 32 min.", "r²SCAN single point, 19 runs (77 atoms, spin-polarised): from 35 s (9 k-points) to 2.2 min (24 k-points) on 16 vCPUs (AMD EPYC), summing to 19 min.", "r²SCAN single point, 2 runs (26 atoms): 8 s (3×3×3 k-mesh) and 85 s (72 k-points) on 4 vCPUs (Intel Xeon).", "Together these used 14 vCPU-hours.", "Its runs, timed or not, include those on the perfect crystal, but not any shared ones behind its element's energy."]}}